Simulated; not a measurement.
{"formula": "InSnF3", "space_group": "Cm", "property": "Seebeck coefficient against doping and temperature", "of": {"carriers": "electrons"}, "method": {"name": "Boltzmann equation at a constant relaxation time, on HSE06's bands with spin–orbit coupling, as our own script fitted them to its levels and r²SCAN's", "program": "The DFT code and BoltzTraP2 26.3.1", "known_error": "In our only tests with gaps over 1 eV in r²SCAN, on three oxides and TiCoSb, whose gaps reach 2.2 eV, it fell short of all 14 measured coefficients, typically by a third."}, "notes": ["BoltzTraP2 interpolated the bands from 758 k-points that symmetry leaves distinct, and misses further points near the edges by about 1 meV.", "Each mass is that of one parabolic band with as many electrons and the same conductivity or Seebeck coefficient.", "The values without an axis are for grains of all orientations side by side. In so low a symmetry the axes are the conductivity's principal ones, which are found anew at each doping and temperature.", "While one sign of carrier conducts, the coefficient depends on how the relaxation time changes with energy, and not on its length. The second set of values has scattering in proportion to the density of states, which in doped crystals missed measurements by more, nearly always falling short, and sometimes had the wrong sign.", "Doping only moves the Fermi level in the static crystal's bands, which is crude at 10²¹ per cm³. Phonon drag and polarons are left out, and whether the crystal can be so doped or so heated isn't calculated.", "The remaining notes are on the crystal's structure and ground state.", "The gap of a halide in r²SCAN+rVV10 is typically 25 to 35% too narrow, by our tests."], "caution": "Some of these results are doubtful; see the notes after them.", "values": {"net_doping_per_cm3": [1e+18, 1e+19, 1e+20, 1e+21], "seebeck_coefficient_microvolt_per_K": {"300 K": [-588, -391, -207, -70], "600 K": [-689, -491, -297, -122], "900 K": [-740, -542, -345, -158]}, "seebeck_coefficient_with_scattering_by_density_of_states_microvolt_per_K": {"300 K": [-516, -320, -140, -53], "600 K": [-626, -428, -238, -93], "900 K": [-689, -491, -296, -126]}, "seebeck_coefficient_by_axis_microvolt_per_K": {"best conducting": {"300 K": [-577, -381, -199, -68], "600 K": [-683, -485, -291, -120], "900 K": [-735, -537, -340, -155]}, "second": {"300 K": [-586, -389, -205, -69], "600 K": [-687, -489, -294, -118], "900 K": [-736, -538, -341, -153]}, "third": {"300 K": [-624, -426, -231, -75], "600 K": [-709, -511, -314, -131], "900 K": [-756, -558, -361, -172]}}, "conductivity_over_relaxation_time_1e18_per_ohm_m_s": {"300 K": [0.038, 0.38, 3.8, 34], "600 K": [0.036, 0.36, 3.5, 33], "900 K": [0.034, 0.34, 3.4, 32]}, "conductivity_over_relaxation_time_by_axis_1e18_per_ohm_m_s": {"best conducting": {"300 K": [0.052, 0.51, 4.9, 41], "600 K": [0.045, 0.45, 4.4, 40], "900 K": [0.042, 0.42, 4.1, 39]}, "second": {"300 K": [0.044, 0.44, 4.3, 39], "600 K": [0.041, 0.41, 4.0, 37], "900 K": [0.038, 0.38, 3.8, 35]}, "third": {"300 K": [0.018, 0.18, 2.0, 22], "600 K": [0.021, 0.21, 2.1, 22], "900 K": [0.021, 0.21, 2.2, 22]}}, "fermi_level_above_the_conduction_band_bottom_eV": {"300 K": [-0.11, -0.05, 0.02, 0.15], "600 K": [-0.28, -0.16, -0.03, 0.14], "900 K": [-0.47, -0.29, -0.11, 0.12]}, "conductivity_mass_in_electron_masses": {"300 K": [0.74, 0.74, 0.75, 0.83], "600 K": [0.79, 0.79, 0.8, 0.85], "900 K": [0.84, 0.84, 0.84, 0.88]}, "seebeck_mass_in_electron_masses": {"300 K": [2.1, 2.1, 2.2, 2.4], "600 K": [2.3, 2.3, 2.3, 2.3], "900 K": [2.2, 2.2, 2.2, 2.2]}, "highest_power_factor_over_relaxation_time_1e10_W_per_m_K2_s": {"300 K": 20, "600 K": 51, "900 K": 80}, "doping_at_that_power_factor_per_cm3": {"300 K": 4e+20, "600 K": 7e+20, "900 K": 1e+21}, "seebeck_coefficient_at_that_power_factor_microvolt_per_K": {"300 K": -119, "600 K": -148, "900 K": -158}, "gap_of_these_bands_eV": 2.44}, "structure": {"cell": {"a": 8.89, "b": 4.154, "c": 6.189, "beta": 122.66}, "sites": [["In", "2a", 0, 0, 0], ["Sn", "2a", 0.4859, 0, 0.4767], ["F", "2a", 0.0701, 0, 0.64], ["F", "2a", 0.5484, 0, 0.8588], ["F", "2a", 0.7519, 0, 0.5947]], "relaxed_in": "r²SCAN+rVV10", "starting_structure": "a calculated one, made by putting other elements into a structure from the Materials Project or the Crystallography Open Database and relaxing it with the learned potential PET-OMat"}, "ground_state": {"method": "r²SCAN+rVV10", "program": "dft", "energy_above_hull_meV_per_atom": 97, "magnetic_order": "none"}, "notes_on_the_results": {"notes": ["The bands are r²SCAN's, corrected by a fit to HSE06's own levels at 79 k-points. Near the edges the fit misses a point that is left out of it by about 1 meV, on average.", "The bands have a gap of 2.44 eV, against a gap of 2.03 eV in r²SCAN with spin–orbit coupling.", "Within 0.3 eV of their bottom, the conduction bands have minima at a point near k = (0.87, 0.44, −0.56) (2 valleys, in one spin–orbit branch), at a point near k = (0.67, 0, 0.19) (2 valleys, 0.01 eV higher) and at a point near k = (0.85, 0.44, −0.57) (2 valleys, in one spin–orbit branch, 0.06 eV higher). Here k is in the reciprocal axes of the conventional cell. Valleys with a barrier of under 15 meV between them count as one. Where the coupling parts the spins, a valley that is named for a point may lie beside it.", "The highest power factor is sought among the dopings of 10¹⁷ to 10²¹ per cm³ that give the coefficient the carriers' own sign, and leave the Fermi level within 0.5 eV of the gap. At 900 K it is still rising at one of those limits.", "The remaining notes are on the crystal's structure and ground state.", "The crystal's relaxation began in space group P1 with 5 atoms in the primitive cell, and ended within 0.03 Å of the higher symmetry of space group Cm."]}, "run_times": {"this_property": ["r²SCAN single point, 2 runs (5 atoms): 6 s (90 k-points) and 20 s (432 k-points) on 4 vCPUs (AMD EPYC).", "r²SCAN single point with band energies, 4 runs (5 atoms, 90 k-points): from 7 s (bands at 45 k-points) to 19 s (bands at 365 k-points) on 4 vCPUs (AMD EPYC), summing to 43 s.", "r²SCAN+SOC single point with band energies, 7 runs (5 atoms, 90 k-points): from 9 s (bands at 31 k-points) to 17 s (bands at 218 k-points) on 16 vCPUs, summing to 85 s.", "Gaussian-process model of a hybrid's correction to the bands, 3 runs: 2 to 3 s each on 4 vCPUs (AMD EPYC), summing to 7 s.", "HSE06+SOC single point with band energies, 2 runs (5 atoms, 60 k-points, light settings): 41 s (bands at 28 k-points) and 57 s (bands at 20 k-points) on 16 vCPUs (AMD EPYC).", "BoltzTraP2, band interpolation and Boltzmann transport (5 atoms, 6 bands, 758 irreducible k-points): 20 s on 4 vCPUs (AMD EPYC).", "BoltzTraP2, band interpolation and search for valleys (5 atoms, 6 bands, 758 irreducible k-points): 17 s on 4 vCPUs (AMD EPYC).", "Together these used 56 vCPU-minutes."]}}